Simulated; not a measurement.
{"formula": "TiO2", "space_group": "P4_2/mnm", "property": "the elastic constants, and the bulk, shear and Young's moduli", "method": {"name": "small strains, starting from the crystal as relaxed in vdW-DF2", "program": "VASP 6.6.1", "run_in": "vdW-DF2", "as_run": ["VASP strained the relaxed crystal, in vdW-DF2."], "in_general": "The cell is strained slightly along each independent direction, its atoms are relaxed, and the elastic constants are read from the stresses, in the ground state's own method and magnetic order. The moduli are Hill's means for a dense polycrystal at 0 K. They say how a perfect crystal gives at first, and nothing of when it yields or breaks. Our DFT code, VASP or ABINIT gives the forces and stresses, and our own scripts fit the constants to them. Outside our DFT code they also relax the atoms, and they correct VASP's stress for its cutoff."}, "notes": ["VASP strained the relaxed crystal, in vdW-DF2."], "values": {"bulk_modulus_in_GPa": 195, "shear_modulus_in_GPa": 106, "Young's_modulus_in_GPa": 269}, "structure": {"cell": {"a": 4.699, "c": 3.01}, "sites": [["Ti", "2a", 0, 0, 0], ["O", "4f", 0.305, 0.305, 0]], "relaxed_in": "vdW-DF2", "starting_structure": "a measured one from the Crystallography Open Database"}, "notes_on_the_results": {"notes": ["Elastic constants in GPa (atoms relaxed under strains of about 1%, x along a and y in the plane of a and b): C₁₁ = 247, C₁₂ = 159, C₁₃ = 135, C₃₃ = 443, C₄₄ = 112, C₆₆ = 201.", "A polycrystal, by Hill's mean: bulk modulus 195 GPa, shear modulus 106 GPa, Young's modulus 269 GPa, Poisson's ratio 0.27."]}, "run_times": {"this_calculation": ["The learned potential PET-OMat, finite-difference Hessian to precondition DFT's relaxation, 4 runs (6 atoms): 8 to 9 s each on 4 vCPUs (AMD EPYC), summing to 33 s.", "VASP, vdW-DF2 relaxation in a fixed cell for the elastic constants, 4 runs (6 atoms, 252 k-points, 3 steps): 88 s to 1.8 min each on 16 vCPUs, summing to 6.4 min.", "Together these used 1.7 vCPU-hours."]}}